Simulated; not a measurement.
{"formula": "BeSnN2", "space_group": "I-42d", "property": "phonon spectrum", "method": {"name": "harmonic phonons by finite displacements in r²SCAN", "program": "The DFT code for the forces and phonopy 4.13 for the interpolation, with our own scripts for the force constants and sums", "known_error": "In our tests of r²SCAN on insulators without moments, the highest optical frequency at Γ, without any longitudinal shift, was typically 1.3% from the measured one (91 crystals) and the entropy at 298 K 1.2% (62), with nine in ten within about 6 and 4%, but one soft polar mode was 30% too low."}, "notes": ["The force constants are from frozen waves at 10 distinct wavevectors, on a superlattice that is at least 12 Å across.", "The LO–TO splitting is from Born charges and ε∞ found by perturbation theory with r²SCAN.", "The optical frequencies at Γ are without the shift of the longitudinal modes.", "The sums over the modes are given whether or not the crystal survives to each temperature, and leave out anharmonicity and thermal expansion.", "An instability between the calculated wavevectors could be missed, as could a weak one to a uniform strain.", "The Debye temperature is that of a Debye spectrum with the same mean frequency, and can lie far from the usual one, which rests on the sound waves.", "The dispersion's lines are in the reciprocal axes of the conventional cell, and run from Γ up to the wave that doubles the primitive cell. A point with * is interpolated, which is least sure for the lowest branches, and can make a real mode imaginary. At ζ = 0 the longitudinal modes have their shift for that direction.", "Wavevectors q are in the reciprocal axes of the conventional cell.", "The values leave out spin–orbit coupling.", "The remaining notes are on the crystal's structure and ground state.", "The gap in r²SCAN is typically 20 to 30% too narrow, by our tests."], "caution": "The crystal's structure or ground state is in some doubt; see the notes after the results.", "structure": {"cell": {"a": 4.433, "c": 8.963}, "sites": [["Be", "4a", 0, 0, 0], ["Sn", "4b", 0, 0, 0.5], ["N", "8d", 0.1978, 0.25, 0.125]], "relaxed_in": "r²SCAN", "starting_structure": "a calculated one from the Open Quantum Materials Database"}, "values": {"has_imaginary_modes": false, "highest_frequency_cm-1": 803, "optical_frequencies_at_gamma_cm-1": [176, 176, 225, 316, 395, 395, 537, 537, 573, 573, 574, 584, 601, 603, 603, 614, 649, 652, 652, 668, 678], "highest_longitudinal_frequency_at_gamma_cm-1": 803, "frequencies_at_zone_boundary_cm-1": {"q = (1/2, 1/2, 0)": [103, 103, 141, 141, 195, 195, 372, 372, 449, 449, 545, 545, 568, 568, 585, 585, 598, 598, 620, 620, 691, 691, 715, 715], "q = (1/2, 0, 1/2)": [107, 132, 152, 191, 200, 201, 366, 404, 431, 459, 535, 542, 553, 562, 572, 579, 605, 612, 627, 650, 680, 683, 710, 777], "q = (0, 0, 1)": [110, 110, 159, 159, 181, 181, 387, 387, 418, 418, 539, 539, 557, 557, 581, 581, 634, 634, 655, 655, 656, 656, 766, 766]}, "dispersion_cm-1": {"(ζ, 0, 0)": {"ζ = 0": [0, 0, 0, 176, 177, 225, 316, 395, 425, 537, 537, 573, 573, 574, 584, 601, 603, 610, 614, 649, 652, 668, 678, 803], "ζ = 1/4*": [76, 81, 114, 177, 187, 216, 334, 398, 418, 529, 537, 540, 565, 577, 583, 590, 600, 604, 624, 652, 658, 676, 691, 795], "ζ = 1/2": [110, 128, 146, 181, 199, 220, 360, 403, 421, 483, 517, 550, 554, 566, 570, 583, 599, 608, 632, 647, 674, 682, 719, 777], "ζ = 3/4*": [113, 126, 145, 178, 182, 207, 378, 396, 425, 438, 520, 546, 555, 566, 580, 582, 613, 615, 639, 645, 665, 695, 748, 758], "ζ = 1": [110, 110, 159, 159, 181, 181, 387, 387, 418, 418, 539, 539, 557, 557, 581, 581, 634, 634, 655, 655, 656, 656, 766, 766]}, "(ζ, ζ, 0)": {"ζ = 0": [0, 0, 0, 176, 177, 225, 316, 395, 425, 537, 537, 573, 573, 574, 584, 601, 603, 610, 614, 649, 652, 668, 678, 803], "ζ = 1/8*": [41, 60, 94, 174, 184, 219, 326, 400, 416, 536, 538, 548, 565, 585, 588, 599, 600, 611, 611, 635, 668, 678, 678, 799], "ζ = 1/4": [77, 101, 148, 175, 188, 204, 347, 405, 406, 510, 532, 541, 558, 582, 589, 595, 595, 615, 618, 620, 677, 683, 688, 783], "ζ = 3/8*": [97, 107, 150, 165, 189, 194, 360, 393, 418, 478, 537, 544, 563, 580, 584, 590, 593, 602, 617, 625, 685, 689, 692, 753], "ζ = 1/2": [103, 103, 141, 141, 195, 195, 372, 372, 449, 449, 545, 545, 568, 568, 585, 585, 598, 598, 620, 620, 691, 691, 715, 715]}, "(0, 0, ζ)": {"ζ = 0": [0, 0, 0, 176, 176, 225, 346, 395, 395, 537, 537, 573, 573, 574, 601, 603, 603, 614, 639, 649, 652, 652, 678, 800], "ζ = 1/4*": [44, 44, 60, 174, 174, 222, 348, 395, 395, 537, 537, 556, 570, 570, 597, 606, 609, 609, 642, 650, 652, 652, 693, 798], "ζ = 1/2": [80, 80, 114, 167, 167, 213, 357, 392, 392, 515, 537, 537, 564, 564, 590, 595, 620, 620, 647, 653, 654, 654, 720, 793], "ζ = 3/4*": [103, 103, 154, 161, 161, 199, 380, 389, 389, 466, 538, 538, 559, 559, 583, 585, 630, 630, 652, 655, 656, 656, 746, 782], "ζ = 1": [110, 110, 159, 159, 181, 181, 387, 387, 418, 418, 539, 539, 557, 557, 581, 581, 634, 634, 655, 655, 656, 656, 766, 766]}}, "density_of_states": {"bin_width_cm-1": 50, "percent_of_modes": [0, 2, 10, 8, 4, 0, 1, 7, 5, 3, 9, 18, 16, 10, 4, 3, 0]}, "mean_frequency_cm-1": 469, "mean_frequency_by_element_cm-1": {"Be": 560, "Sn": 195, "N": 561}, "debye_temperature_of_the_mean_frequency_K": 900, "widest_gap_cm-1": 91, "branch_groups": [{"branches": 6, "range_cm-1": [0, 225], "kinetic_energy_percent": {"Sn": 89}}, {"branches": 18, "range_cm-1": [316, 803], "kinetic_energy_percent": {"N": 64, "Be": 33}}], "zero_point_energy_meV_per_atom": 87.2, "vibrational_free_energy_meV_per_atom": {"50 K": 87, "100 K": 86, "200 K": 81, "298 K": 69, "600 K": 4, "1000 K": -136}, "vibrational_entropy_J_per_K_mol_atoms": {"50 K": 0.7, "100 K": 2.9, "200 K": 8.2, "298 K": 13.7, "600 K": 27.3, "1000 K": 39.2}, "isochoric_heat_capacity_J_per_K_mol_atoms": {"50 K": 1.8, "100 K": 4.8, "200 K": 11.2, "298 K": 16.2, "600 K": 22.1, "1000 K": 23.9}, "isochoric_specific_heat_at_298_K_J_per_g_K": 0.417, "mean_on_site_force_constant_N_per_m": {"Be": 174, "Sn": 387, "N": 275}, "rms_displacement_along_one_axis_at_298_K_Å": {"Be": 0.073, "Sn": 0.059, "N": 0.065}, "rms_displacement_along_one_axis_at_0_K_Å": {"Be": 0.06, "Sn": 0.031, "N": 0.05}, "rms_displacement_by_axis_at_298_K_Å": {"Be": {"c": 0.075, "perpendicular to c": 0.072}, "Sn": {"c": 0.059, "perpendicular to c": 0.059}, "N": {"c": 0.066, "perpendicular to c": 0.065}}}, "ground_state": {"method": "r²SCAN", "program": "dft", "energy_above_hull_meV_per_atom": 85, "magnetic_order": "none"}, "notes_on_the_results": {"notes": ["The zone's boundary is listed only where a wave doubles the cell. The softest mode there has 91% of its kinetic energy on Sn. Sn moves furthest.", "The remaining notes are on the crystal's structure and ground state.", "Another structure of this formula, one built by analogy with a form of BeSiN₂, in space group Pna2_1, lies 28 meV per atom below the crystal."]}, "run_times": {"this_property": ["r²SCAN single point, 9 runs (8 atoms, 256 k-points): 7 to 18 s each on 4 vCPUs, summing to 2.0 min.", "r²SCAN single point, 60 runs: from 6 s (16 atoms, 128 k-points) to 20 s (32 atoms, 64 k-points) on 16 vCPUs, summing to 13 min.", "r²SCAN DFPT permittivity and Born charges with their ground state (8 atoms, 200 k-points, further k-points of its own for the field's response): 25 s on 4 vCPUs (AMD EPYC).", "phonopy, phonon spectrum and thermal properties from given force constants (8 atoms): 3 s on 4 vCPUs (AMD EPYC).", "phonopy, phonon density of states from given force constants (8 atoms): 2 s on 4 vCPUs (AMD EPYC).", "phonopy, phonon dispersion from given force constants (8 atoms): 2 s on 4 vCPUs (AMD EPYC).", "Together these used 3.5 vCPU-hours."]}}